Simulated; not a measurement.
{"formula": "Sr2MnGaSe5", "space_group": "Cmc2_1", "property": "plasma frequency and Fermi velocity", "method": {"name": "r²SCAN+rVV10", "program": "The DFT code and BoltzTraP2 26.3.1", "known_error": "In our tests on 28 metals, its plasma frequencies missed the measured ones by 13% in the median and were mostly too high, most of all in the magnets Fe and FeSn, at 1.7 and 2.6 times the measured."}, "notes": ["BoltzTraP2 interpolated the bands from 1602 irreducible k-points. The sums over the Fermi surface are at 300 K, without spin–orbit coupling. The plasma frequency is Drude's, unscreened. All electrons are taken to have one mean free path λ, which isn't calculated. Correlations that make electrons heavier are left out.", "These are the figures of the magnetic order that is given, and can change much with that order.", "The remaining notes are on the crystal's structure and ground state.", "Without a U, r²SCAN+rVV10 can turn an insulating sulfide or selenide with moments into a metal, as r²SCAN did GaV₄S₈ in our tests, though most such metals had no gap in HSE06 either.", "r²SCAN+rVV10 can give a metal moments that are too large, or that the real one lacks, and can choose the wrong order."], "structure": {"cell": {"a": 3.994, "b": 17.809, "c": 12.631}, "sites": [["Sr", "4a", 0, 0.1184, 0], ["Sr", "4a", 0, 0.1327, 0.3672], ["Mn", "4a", 0, 0.2096, 0.6576], ["Ga", "4a", 0, 0.4372, 0.2512], ["Se", "4a", 0, 0.0555, 0.6393], ["Se", "4a", 0, 0.2887, 0.0251], ["Se", "4a", 0, 0.3068, 0.3066], ["Se", "4a", 0, 0.3504, 0.6794], ["Se", "4a", 0, 0.497, 0.9113]], "relaxed_in": "r²SCAN+rVV10", "starting_structure": "a calculated one from the Alexandria database"}, "values": {"plasma_frequency_eV": 1.25, "rms_fermi_velocity_1e5_m_per_s": 1.95, "resistivity_times_mean_free_path_1e-16_ohm_m2": 69.0, "lowest_plasma_frequency_eV": 0.99, "highest_plasma_frequency_eV": 1.46, "resistivity_times_mean_free_path_along_best_axis_1e-16_ohm_m2": 50.7, "resistivity_times_mean_free_path_along_worst_axis_1e-16_ohm_m2": 91.1, "spin_polarisation_of_current_percent": 100}, "ground_state": {"method": "r²SCAN+rVV10", "program": "dft", "energy_above_hull_meV_per_atom": 61, "magnetic_order": "ferromagnetic"}, "notes_on_the_results": {"notes": ["The plasma frequency is 1.46 eV along b, 1.27 along a and 0.99 along c, with a root mean square of 1.25.", "The resistivity times λ is 50.7 × 10⁻¹⁶ Ω m² along b, 78.5 along a and 91.1 along c, with a harmonic mean of 69.0.", "The mean plasma frequency is 1.25 eV for the majority spin and 0.00 eV for the minority spin, which add in squares. In these sums the two spins have 0.40 and 0.00 states per eV and atom. With one relaxation time, the current's spin polarisation is 100%, in favour of the majority spin."]}, "run_times": {"this_property": ["r²SCAN+rVV10 single point with band energies, 13 runs (18 atoms, 300 k-points, spin-polarised): from 1.9 min (bands at 48 k-points) to 5.1 min (bands at 320 k-points) on 16 vCPUs (AMD EPYC), summing to 46 min.", "BoltzTraP2, band interpolation and Boltzmann transport, 5 runs (18 atoms, 8 bands): from 2 s (48 irreducible k-points) to 12 s (1,602 irreducible k-points) on 4 vCPUs (AMD EPYC), summing to 24 s.", "Together these used 12 vCPU-hours."]}}